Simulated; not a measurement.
{"formula": "Th2O(PO4)2", "space_group": "Cmce", "property": "dielectric response", "method": {"name": "r²SCAN perturbation theory, at 0 K", "program": "dft", "known_error": "In our tests against measurements, in r²SCAN, electronic permittivities of main-group and closed-shell compounds were typically 4% too high (65 crystals), and static ones under 20 were 4% off (85, mostly measured at room temperature)."}, "notes": ["The indices and the reflectance, at normal incidence, hold well below the gap and above the vibrations, and the polarisability is by Clausius and Mossotti's relation. A single permittivity is a mean over directions, and the single index and the reflectance follow from the mean electronic permittivity. The principal indices are listed lowest first, and the birefringence is their spread.", "Tensors have x along a and y in the plane of a and b, and a Born tensor is that of the atom at its site's listed position, with a row for each direction of the field. An element's sites are numbered in the structure's order.", "The listed frequencies are harmonic, at Γ and transverse, with each degenerate set given once. Stability away from Γ wasn't calculated.", "The values leave out spin–orbit coupling.", "The remaining notes are on the crystal's structure and ground state.", "The gap in r²SCAN is typically 20 to 30% too narrow, by our tests."], "structure": {"cell": {"a": 7.219, "b": 9.266, "c": 12.915}, "sites": [["Th", "8f", 0, 0.2072, 0.0725], ["P", "8f", 0, 0.1104, 0.3595], ["O", "4a", 0, 0, 0], ["O", "8f", 0, 0.0519, 0.6236], ["O", "8f", 0, 0.1462, 0.2448], ["O", "16g", 0.167, 0.1822, 0.416]], "relaxed_in": "r²SCAN", "starting_structure": "a calculated one from the Materials Project"}, "values": {"static_permittivity": 9.18, "electronic_permittivity": 2.9, "ionic_permittivity": 6.28, "refractive_index": 1.7, "principal_refractive_indices": [1.661, 1.709, 1.74], "birefringence": 0.079, "reflectance_below_the_gap": 0.068, "electronic_polarisability_Å3_per_formula_unit": 20.0, "static_permittivity_tensor": [[9.58, 0, 0], [0, 9.3, 0], [0, 0, 8.66]], "electronic_permittivity_tensor": [[2.76, 0, 0], [0, 3.03, 0], [0, 0, 2.92]], "born_charges_e": [{"site": "Th", "mean": 5.44, "tensor": [[5.04, 0, 0], [0, 6.04, 0.26], [0, 0.27, 5.25]]}, {"site": "P", "mean": 4.11, "tensor": [[3.52, 0, 0], [0, 4.22, 0.02], [0, -0.12, 4.6]]}, {"site": "O1", "mean": -2.47, "tensor": [[-1.03, 0, 0], [0, -4.66, -1.77], [0, -1.78, -1.71]]}, {"site": "O2", "mean": -2.03, "tensor": [[-0.96, 0, 0], [0, -3.84, 0.61], [0, 0.59, -1.3]]}, {"site": "O3", "mean": -2.1, "tensor": [[-1.01, 0, 0], [0, -1.2, 0.64], [0, 0.72, -4.09]]}, {"site": "O4", "mean": -2.09, "tensor": [[-3.03, -0.4, -0.26], [-0.36, -1.45, -0.6], [-0.31, -0.5, -1.8]]}], "infrared_active_frequencies_cm-1": [46, 64, 116, 142, 156, 157, 157, 183, 189, 200, 203, 223, 232, 254, 373, 420, 424, 530, 546, 555, 585, 586, 659, 699, 918, 970, 981, 1046, 1052, 1074, 1111], "permittivity_that_each_adds": [0.02, 0.01, 0.01, 0.03, 1.29, 0.04, 0.1, 0.23, 0.03, 0.28, 1.3, 1.14, 0.02, 0.47, 0.01, 0.09, 0.0, 0.04, 0.0, 0.0, 0.01, 0.22, 0.18, 0.1, 0.24, 0.02, 0.05, 0.05, 0.17, 0.0, 0.15], "other_optical_frequencies_cm-1": [34, 72, 93, 95, 97, 113, 128, 129, 131, 134, 139, 149, 153, 163, 177, 179, 198, 206, 234, 253, 254, 263, 278, 354, 368, 386, 419, 426, 534, 547, 552, 563, 564, 609, 623, 920, 949, 951, 989, 995, 1042, 1043, 1067, 1223], "highest_polar_longitudinal_frequency_cm-1": 1223}, "ground_state": {"method": "r²SCAN", "program": "dft", "energy_above_hull_meV_per_atom": 9, "magnetic_order": "none"}, "notes_on_the_results": {"notes": ["Of the 6.28 that the ions add to the mean permittivity, 1.30 comes from the vibration at 203 cm⁻¹ (kinetic energy 55% O, 33% Th and 12% P), 1.29 from that at 156 cm⁻¹ (69% O and 22% Th) and 1.14 from that at 223 cm⁻¹ (63% O, 25% Th and 12% P). The polar vibrations' mean frequency, weighted by what each adds and taken over inverse squares, is 212 cm⁻¹. That leaves out those under 156 cm⁻¹, which together add only 0.07.", "The lowest optical vibration's kinetic energy is 63% Th and 29% O, and the highest one's 62% O and 38% P.", "The structure's symmetry forbids piezoelectricity."]}, "run_times": {"this_property": ["r²SCAN DFPT Γ-point phonons, permittivity and Born charges with their ground state (26 atoms, 24 k-points, further k-points of its own for the field's response): 84 s on 16 vCPUs (Intel Xeon)."]}}